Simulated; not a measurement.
{"formula": "Y2ZrInC", "space_group": "P4/mmm", "property": "relaxed structure and formation energy", "method": {"name": "r²SCAN", "program": "dft", "known_error": "On alloys and other crystals with few anions or none in our tests, it missed measured formation enthalpies by 0.05 eV per atom and volumes by 1.5% on average. Its competing phases and elements may have used any of our builds. Put on one zero, their energies agreed within 0.13 meV per atom in nine of ten, but about one magnetic run in fifty ended in another state."}, "notes": ["A learned potential took the relaxation's first steps, and DFT finished it. No distortion of lower symmetry was looked for, except any that an order of spins or orbitals brings, so the crystal may be unstable against one.", "The hull is built from a list of measured and predicted phases of these elements, in the same method. Most of those were relaxed by a learned potential and then loosely by DFT, which in a few left the potential's cell as it was.", "In our tests the cohesive energies of 22 transition metals missed by 0.4 eV per atom on average, and a compound carries its elements' errors in proportion.", "The states at the Fermi level are averaged over about 0.1 eV.", "Our list of phases has no other structure of this formula, so none was compared."], "structure": {"cell": {"a": 4.88, "c": 4.621}, "sites": [["Y", "2e", 0, 0.5, 0.5], ["Zr", "1a", 0, 0, 0], ["In", "1c", 0.5, 0.5, 0], ["C", "1b", 0, 0, 0.5]], "relaxed_in": "r²SCAN", "before_relaxation": {"source": "a calculated one from the Alexandria database", "space_group": "P4/mmm", "cell": {"a": 4.894, "c": 4.642}, "sites": [["Y", "2e", 0, 0.5, 0.5], ["Zr", "1a", 0, 0, 0], ["In", "1c", 0.5, 0.5, 0], ["C", "1b", 0, 0, 0.5]]}}, "values": {"formation_energy_eV_per_atom": -0.635, "energy_above_hull_meV_per_atom": 87, "cohesive_energy_eV_per_atom": 5.42, "band_gap_eV": 0.0, "states_at_fermi_level_per_eV_per_atom": 0.41, "unenhanced_sommerfeld_coefficient_mJ_per_K2_per_mol_of_atoms": 0.97, "density_g_per_cm3": 5.97, "volume_Å3_per_atom": 22.01, "magnetic_order": "none", "dimensions_of_bonding": 3, "is_polar": false, "nearest_neighbours_Å": {"Zr–C": 2.31, "Y–C": 2.44, "Y–In": 3.36}, "neighbours": {"Y": "2 C at 2.44 Å (180° apart), 4 Zr at 3.36 Å, 4 In at 3.36 Å and 4 Y at 3.45 Å", "Zr": "2 C at 2.31 Å (180° apart), 8 Y at 3.36 Å and 4 In at 3.45 Å", "In": "8 Y at 3.36 Å and 4 Zr at 3.45 Å [cuboctahedron]", "C": "2 Zr at 2.31 Å and 4 Y at 2.44 Å [CZr₂Y₄ octahedron]"}, "lowest_mixture_of_other_formulas": [{"formula": "Zr3C2", "space_group": "Fddd", "share_of_atoms": 0.333, "formation_energy_eV_per_atom": -0.885, "structure_is_from": "OQMD"}, {"formula": "Y3In2", "space_group": "I4/mcm", "share_of_atoms": 0.333, "formation_energy_eV_per_atom": -0.592, "structure_is_by_analogy": true}, {"formula": "Y3InC", "space_group": "Pm-3m", "share_of_atoms": 0.333, "formation_energy_eV_per_atom": -0.691, "structure_is_from": "the Materials Project"}], "energy_above_that_mixture_meV_per_atom": 87}, "notes_on_the_results": {"notes": ["The formation energy is relative to hcp Y (ferromagnetic in r²SCAN, unlike the real metal; the moments lower that metal by about 40 meV per Y atom), ω-Zr (lower in r²SCAN than its usual form), tetragonal In and graphite.", "No lower state came from starting with parallel or opposed spins."]}, "run_times": {"relaxation_and_ground_state": ["The learned potential PET-MAD, first guess at the structure, which DFT may not use (5 atoms): 14 s on 4 vCPUs (Intel Xeon).", "r²SCAN single point, 10 runs: from 7 s (5 atoms, 288 k-points, light settings) to 23 s (10 atoms, 144 k-points, spin-polarised, light settings) on 4 vCPUs, summing to 2.0 min.", "r²SCAN relaxation (5 atoms, 320 k-points, 5 steps): 9 s on 4 vCPUs (AMD EPYC).", "r²SCAN single point with band energies (5 atoms, 384 k-points, bands at 193 k-points): 11 s on 4 vCPUs (AMD EPYC).", "Together these used 10 vCPU-minutes."]}}